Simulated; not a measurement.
{"formula": "C10H7CuN7O", "space_group": "P-1", "property": "Bader charges", "method": {"name": "r²SCAN+rVV10, with Bader's analysis of the density", "program": "our DFT code", "known_error": "In our tests on over 100 crystals, our DFT code's and VASP's mean charges of an element differed by 0.01 e in the median, and by about 0.3 e at most, in perchlorates, where our DFT code's match a calculation with all the electrons."}, "notes": ["Sites are numbered by element in the order of the structure's list, and are given only where an element's atoms differ by 0.05 e or more.", "A Bader charge is not an oxidation state: in a salt it's usually smaller, and in an alloy it also counts how the atoms share the space.", "Our own script averages the atoms' charges, and gives any maximum of the density on a bond between two like atoms of a non-metal or metalloid to those atoms.", "The remaining notes are on the crystal's structure and ground state.", "Without a U, the gap in r²SCAN+rVV10 of a compound with moments on an open d shell can be several times too narrow.", "r²SCAN+rVV10 can choose the wrong magnetic order, or give one to a crystal that really has none."], "caution": "The crystal's structure or ground state is in some doubt; see the notes after the results.", "structure": {"cell": {"a": 7.018, "b": 7.302, "c": 11.305, "alpha": 80.91, "beta": 92.61, "gamma": 74.01}, "sites": [["Cu", "2i", 0.2305, 0.3959, 0.2305], ["C", "2i", 0.0579, 0.714, 0.5912], ["C", "2i", 0.0697, 0.2868, 0.9518], ["C", "2i", 0.2511, 0.646, 0.4386], ["C", "2i", 0.2028, 0.9816, 0.7542], ["C", "2i", 0.2072, 0.1534, 0.6833], ["C", "2i", 0.2727, -0.004, 0.0557], ["C", "2i", 0.3705, 0.8235, 0.7686], ["C", "2i", 0.3789, 0.6278, 0.8352], ["C", "2i", 0.3778, 0.1625, 0.6283], ["C", "2i", 0.4576, -0.0013, 0.3494], ["O", "2i", 0.4197, 0.466, 0.1177], ["N", "2i", 0.0167, 0.5925, 0.128], ["N", "2i", 0.0565, 0.3018, 0.3388], ["N", "2i", 0.1562, 0.1698, 0.0482], ["N", "2i", 0.1862, 0.7484, 0.5199], ["N", "2i", 0.3188, 0.5655, 0.3619], ["N", "2i", 0.3795, 0.8384, 0.0762], ["N", "2i", 0.4617, 0.1637, 0.2804], ["H", "2i", 0.0717, 0.9681, 0.7979], ["H", "2i", 0.0794, 0.2798, 0.6733], ["H", "2i", 0.2811, 0.6368, 0.9078], ["H", "2i", 0.3184, 0.9989, 0.3869], ["H", "2i", 0.3316, 0.5436, 0.7734], ["H", "2i", 0.4014, 0.6107, 0.1023], ["H", "2i", 0.3864, 0.2926, 0.5708]], "relaxed_in": "r²SCAN+rVV10", "starting_structure": "a measured one from the Crystallography Open Database"}, "values": {"mean_charges_e": {"Cu": 1.26, "C": 0.87, "O": -1.15, "N": -1.42, "H": 0.17}, "charges_of_unlike_sites_e": {"C1": 1.8, "C2": 1.82, "C3": 1.74, "C4": 0.0, "C5": -0.02, "C6": 1.77, "C7": 0.53, "C8": 0.5, "C9": 0.0, "C10": 0.53, "N1": -1.42, "N2": -1.42, "N3": -1.53, "N4": -1.51, "N5": -1.37, "N6": -1.38, "N7": -1.32, "H1": 0.09, "H2": 0.09, "H3": 0.08, "H4": 0.11, "H5": 0.07, "H6": 0.65, "H7": 0.09}, "mean_basin_volumes_Å3": {"Cu": 9.8, "C": 8.8, "O": 12.8, "N": 17.9, "H": 5.3}}, "ground_state": {"method": "r²SCAN+rVV10", "program": "our DFT code", "energy_above_hull_meV_per_atom": 313, "magnetic_order": "antiferromagnetic", "kind_of_order_is_decided_in_this_method": false}, "notes_on_the_results": {"notes": ["The remaining notes are on the crystal's structure and ground state.", "Its volume ends 8% smaller than in the measured structure from which it began. The calculation leaves out thermal and zero-point expansion.", "The magnetic order is undecided, since the lowest states are too close to rank with confidence.", "The gap depends on the order: in r²SCAN+rVV10 and on the same k-points, another state, with a net moment of 1.0 μB per formula unit, has a gap that is 0.10 eV narrower."]}, "run_times": {"this_property": ["Our DFT code, r²SCAN+rVV10 single point with Bader charges (52 atoms, 80 k-points, spin-polarised): 3.6 min on 16 vCPUs (AMD EPYC)."]}}